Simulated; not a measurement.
{"formula": "C12H12BiBr3N2", "space_group": "P-1", "property": "spin–orbit splittings at the band edges", "method": {"name": "r²SCAN with spin–orbit coupling", "program": "dft", "known_error": "In our tests on 11 semiconductors with no atom heavier than tellurium, r²SCAN's split-off energies were typically 5% under the measured ones (in Carrier and Wei, arXiv:cond-mat/0403409), while its gaps are usually too narrow, and its spin splittings have had only one test against measurement (Sakano et al., arXiv:1205.3005)."}, "notes": ["The bands, and so the gap, were made self-consistent with spin–orbit coupling, with no atom moved.", "The crystal has an inversion, which with time reversal keeps every level twofold, so no band's spins are split.", "Coordinates of k are in the reciprocal axes of the conventional cell.", "The remaining notes are on the crystal's structure and ground state.", "Without spin–orbit coupling, the gap in r²SCAN+rVV10 of a compound of Pb, Bi or Po can be far wider than the real one, as it is in PbTe and Bi₂Te₃.", "With spin–orbit coupling a gap in r²SCAN+rVV10 is usually too narrow, so it needn't be nearer the real one than the gap without."], "values": {"r²SCAN_gap_without_the_coupling_eV": 3.26, "r²SCAN_gap_with_the_coupling_eV": 2.95, "valence_top_at": "zone-boundary point k = (0.5, 0.5, 0)", "conduction_bottom_at": "zone-boundary point k = (0.5, 0.5, 0.5)", "valence_spin_splitting_meV": 0, "valence_spin_splitting_coefficient_α_eV_Å": 0, "conduction_spin_splitting_meV": 0, "conduction_spin_splitting_coefficient_α_eV_Å": 0}, "structure": {"cell": {"a": 8.874, "b": 9.494, "c": 10.401, "alpha": 69.46, "beta": 69.43, "gamma": 78.55}, "sites": [["N", "2i", 0.1137, 0.1395, 0.2051], ["N", "2i", 0.2567, 0.2337, 0.7401], ["H", "2i", 0.0208, 0.6746, 0.888], ["H", "2i", 0.1097, 0.4191, 0.6636], ["H", "2i", 0.1582, 0.5108, 0.0894], ["H", "2i", 0.2568, 0.9672, 0.3038], ["H", "2i", 0.2866, 0.5034, 0.367], ["H", "2i", 0.2942, 0.6061, 0.6233], ["H", "2i", 0.3835, 0.7652, 0.2214], ["H", "2i", 0.4135, 0.5539, 0.1022], ["H", "2i", 0.4173, 0.062, 0.8149], ["H", "2i", 0.4318, 0.348, 0.3986], ["H", "2i", 0.4485, 0.1361, 0.2862], ["H", "2i", 0.4425, 0.6021, 0.8661], ["C", "2i", 0.0857, 0.2886, 0.1478], ["C", "2i", 0.1857, 0.3907, 0.1353], ["C", "2i", 0.2226, 0.3828, 0.6891], ["C", "2i", 0.242, 0.088, 0.2531], ["C", "2i", 0.3208, 0.338, 0.1837], ["C", "2i", 0.3267, 0.4864, 0.6659], ["C", "2i", 0.3476, 0.1828, 0.2437], ["C", "2i", 0.3956, 0.1834, 0.7718], ["C", "2i", 0.4106, 0.4585, 0.3237], ["C", "2i", 0.4325, 0.4421, 0.1757], ["C", "2i", 0.4731, 0.4354, 0.6957], ["C", "2i", 0.5055, 0.2798, 0.7516], ["Bi", "2i", 0.0721, 0.046, 0.7658], ["Br", "2i", 0.029, 0.7432, 0.4505], ["Br", "2i", 0.1912, 0.83, 0.0123], ["Br", "2i", 0.3086, 0.9058, 0.5939]], "relaxed_in": "r²SCAN+rVV10", "starting_structure": "a measured one from the Crystallography Open Database"}, "ground_state": {"method": "r²SCAN+rVV10", "program": "dft", "energy_above_hull_meV_per_atom": 172, "magnetic_order": "none"}, "notes_on_the_results": {"notes": ["Without the coupling, neither edge is a threefold level that lies clear of the other bands, so no split-off energy is given."]}, "run_times": {"this_property": ["r²SCAN single point, 2 runs (60 atoms): 9 s (12 k-points) and 22 s (60 k-points) on 16 vCPUs (AMD EPYC).", "r²SCAN single point with band energies, 2 runs (60 atoms, 12 k-points): 18 s (bands at 24 k-points) and 32 s (bands at 70 k-points) on 16 vCPUs (AMD EPYC).", "r²SCAN+SOC single point with band energies (60 atoms, 12 k-points, with a search for the band edges over many further k-points): 35 s on 16 vCPUs (AMD EPYC).", "Together these used 31 vCPU-minutes."]}}